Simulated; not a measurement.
{"formula": "Ba2Mg12Ga7", "space_group": "P-3", "property": "relaxed structure and formation energy", "method": {"name": "r²SCAN", "program": "dft", "known_error": "On alloys and other crystals with few anions or none in our tests, it missed measured formation enthalpies by 0.05 eV per atom and volumes by 1.5% on average. Its competing phases and elements may have used any of our builds. Put on one zero, their energies agreed within 0.13 meV per atom in nine of ten, but about one magnetic run in fifty ended in another state."}, "notes": ["A learned potential took the relaxation's first steps, and DFT finished it. No distortion of lower symmetry was looked for, except any that an order of spins or orbitals brings, so the crystal may be unstable against one.", "The hull is built from a list of measured and predicted phases of these elements, in the same method. Most of those were relaxed by a learned potential and then loosely by DFT, which in a few left the potential's cell as it was.", "The states at the Fermi level are averaged over about 0.1 eV.", "A label such as Mg1 counts that element's sites, in the structure's order.", "The formation energy is relative to bcc Ba, hcp Mg and α-Ga.", "Our list of phases has no other structure of this formula, so none was compared."], "structure": {"cell": {"a": 11.244, "c": 4.473}, "sites": [["Ba", "2d", "1/3", "2/3", 0.2461], ["Mg", "6g", 0.0491, 0.4291, 0.7491], ["Mg", "6g", 0.1174, 0.2624, 0.2504], ["Ga", "1a", 0, 0, 0], ["Ga", "6g", 0.1151, 0.7083, 0.7479]], "relaxed_in": "r²SCAN", "before_relaxation": {"source": "a calculated one from the Alexandria database", "space_group": "P-3", "cell": {"a": 11.311, "c": 4.497}, "sites": [["Ba", "2d", "1/3", "2/3", 0.2462], ["Mg", "6g", 0.0475, 0.4294, 0.7488], ["Mg", "6g", 0.1166, 0.2632, 0.254], ["Ga", "1a", 0, 0, 0], ["Ga", "6g", 0.1185, 0.71, 0.7501]]}}, "values": {"formation_energy_eV_per_atom": -0.241, "energy_above_hull_meV_per_atom": 21, "cohesive_energy_eV_per_atom": 2.36, "band_gap_eV": 0.0, "states_at_fermi_level_per_eV_per_atom": 0.45, "unenhanced_sommerfeld_coefficient_mJ_per_K2_per_mol_of_atoms": 1.05, "density_g_per_cm3": 3.58, "volume_Å3_per_atom": 23.32, "magnetic_order": "none", "dimensions_of_bonding": 3, "is_polar": false, "nearest_neighbours_Å": {"Mg–Ga": 2.79, "Ba–Ga": 3.52}, "neighbours": {"Ba": "6 Ga (3 at 3.52 and 3 at 3.53 Å) and 12 Mg at 3.71 to 3.94 Å", "Mg1": "4 Ga at 2.81 to 2.86 Å, 5 Mg (1 at 3.07, 2 at 3.24 and 2 at 3.25 Å) and 3 Ba (1 at 3.71, 1 at 3.73 and 1 at 3.88 Å) [distorted cuboctahedron]", "Mg2": "4 Ga (2 at 2.79, 1 at 2.87 and 1 at 2.89 Å), 7 Mg at 3.07 to 3.40 Å and 1 Ba at 3.94 Å", "Ga1": "6 Mg at 2.79 Å", "Ga2": "7 Mg at 2.79 to 2.89 Å and 2 Ba at 3.52 and 3.53 Å"}, "lowest_mixture_of_other_formulas": [{"formula": "BaMg6Ga4", "space_group": "P-6m2", "share_of_atoms": 0.72, "formation_energy_eV_per_atom": -0.27, "structure_is_from": "OQMD"}, {"formula": "BaMg5Ga2", "space_group": "Immm", "share_of_atoms": 0.238, "formation_energy_eV_per_atom": -0.261, "structure_is_from": "OQMD"}, {"formula": "Mg5Ga2", "space_group": "Ibam", "share_of_atoms": 0.042, "formation_energy_eV_per_atom": -0.142, "structure_is_from": "the Materials Project"}], "energy_above_that_mixture_meV_per_atom": 21}, "notes_on_the_results": {"notes": ["The relaxed crystal is itself among the listed phases, one from Alexandria.", "No moments survive from a start with parallel spins."]}, "run_times": {"relaxation_and_ground_state": ["The learned potential PET-MAD, first guess at the structure, which DFT may not use (21 atoms): 9 s on 4 vCPUs (AMD EPYC).", "r²SCAN single point (21 atoms, 20 k-points, spin-polarised): 26 s on 4 vCPUs (AMD EPYC).", "r²SCAN single point, 3 runs (21 atoms): from 7 s (81 k-points, light settings) to 13 s (81 k-points, spin-polarised, light settings) on 16 vCPUs, summing to 32 s.", "r²SCAN relaxation (21 atoms, 81 k-points, 4 steps): 14 s on 16 vCPUs (AMD EPYC).", "r²SCAN single point with band energies (21 atoms, 84 k-points, bands at 108 k-points): 22 s on 16 vCPUs (AMD EPYC).", "Together these used 20 vCPU-minutes."]}}